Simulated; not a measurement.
{"material": "amorphous SiO₂/largely crystalline HfO₂ with an oxide layer of 75% Mg and 25% Li", "family": "dipole layers between amorphous silica and largely crystalline hafnia", "design": {"dopant": "Mg", "codopant": "Li", "share": 25}, "added_cations_1e14_per_cm2": {"Li": 1.81, "Mg": 5.44}, "method": "Learned potentials made this structure. NEP89 quenched the two films, and PET-MAD relaxed them, and then, with every mass set to 25 u, melted the middle of the stack at 5000 K, held it at 3200 K for 4.5 ps, cooled it to 1400 K in 9 ps and then to 100 K, and relaxed it. r²SCAN at 500 eV (PAW, Γ point, dipole correction) then relaxed it for up to 12 steps, towards 0.12 eV/Å. Atoms tagged 0 stayed where the potentials put them, and those tagged 2 moved as one body. The undoped stacks' and crystalline oxides' values were calculated beforehand in the DFT code, with the same PAW files. A threshold shift is the vacuum step of a blank, which is the same stack with a layer of HfO₂, less this stack's.", "check_against_measurements": "This method missed its check: for six elements, differences between mean shifts were 0.32 V off, where 0.25 was allowed and predicting no change gives 0.44. That supports a large change's direction, and not its size. The other quantities are unchecked. No measured shift was compared for Li.", "limits": "There is no silicon channel, gate metal or fixed charge, and the layer was put at the interface by hand. The potentials have no explicit long-range electrostatics. PET-MAD's energies favour large dipoles more than r²SCAN's do, so it probably exaggerates differences between layers. The slab's free faces can set its gap. The melt's height is fixed by an assumed volume for each oxide, which the added thickness mostly repeats.", "note": "This is one small glass. Its step scatters from glass to glass by 0.6 to 1.2 V, depending on the layer, so only the mean of many is a prediction. A state's shares are as the DFT code divides it among the atoms, and another division would give other shares.", "zero_of_the_shifts": "The blank only adds HfO₂ to HfO₂, which should shift nothing, yet its vacuum step lies 0.26 ± 0.05 V from that of the stack with no layer, for an unknown cause. So the zero of these shifts is unsure by about that much, and those from the blank were mostly more negative than the measured ones.", "threshold_shift_of_all_cells_V": {"mean": -0.521, "standard_error": 0.086, "cells": 126, "mean_from_the_stack_with_no_layer": -0.262}, "r2SCAN": {"vacuum_step_hafnia_less_silica_eV": -2.515, "slab_gap_eV": 2.255, "highest_filled_state_shares": {"Si": 0.03, "O": 0.95, "Hf": 0.0, "Li": 0.0, "Mg": 0.02}, "lowest_empty_state_shares": {"Si": 0.0, "O": 0.45, "Hf": 0.54, "Li": 0.0, "Mg": 0.0}, "threshold_shift_V": 1.355, "largest_force_left_eV_per_angstrom": 0.109, "dopants": {"Li": {"effective_coordination_number": 3.32, "oxygen_bond_angstrom": 1.956, "share_of_its_oxygens_on_Si": 0.29, "share_of_its_oxygens_on_Hf": 0.71}, "Mg": {"effective_coordination_number": 4.28, "oxygen_bond_angstrom": 2.019, "share_of_its_oxygens_on_Si": 0.76, "share_of_its_oxygens_on_Hf": 0.38}}, "Si_O_Si_bridges": 37, "oxygens_on_one_Si": 22, "O_O_bonds": 0}, "structure_from_the_learned_potentials": {"cell_angstrom": [10.5, 10.5, 28.0], "elements": "Si Si O O Si O Si O Si Si O O O O O O Si O O Si O O Si O O O O O Si O O O O Si O O Si Si O O Si O Si Si O O Si Si O O O O O O Si O O O O O O O Si O O Si O Si Si O O Si O O O O O O Hf O Hf O O O Hf O O O O O O O Hf O O Hf O O O Hf O Hf Hf Hf Hf O Hf O Hf Hf O Hf O O O O O Hf O O Hf Hf O O Hf Hf O O O O O O O O O Hf Hf O O O Hf O Hf Hf O Li O Li Mg Mg Mg O Mg O O O Mg O Mg", "tags": "010100001110000111011110010011111110011000011100010101100011100111101110222111122111211111221222111121221221211221212112212121111211122211211112111111111111111", "positions_angstrom": [[4.026, 0.804, 5.994], [4.923, 2.294, 13.655], [7.85, 9.579, 5.148], [7.524, 6.442, 10.008], [6.425, 9.243, 5.905], [7.815, 1.216, 8.362], [9.622, 6.257, 5.823], [5.628, 2.714, 8.641], [8.766, 9.642, 11.314], [3.261, 10.405, 12.748], [1.785, 3.98, 11.801], [0.784, 2.546, 5.303], [5.471, 4.987, 5.354], [0.204, 5.222, 5.122], [9.85, 6.064, 7.442], [8.336, 8.191, 11.92], [7.163, 2.506, 9.072], [2.236, 9.654, 9.251], [6.724, 6.075, 7.415], [7.01, 5.444, 8.859], [10.368, 4.508, 9.64], [3.453, 4.009, 9.971], [1.197, 5.164, 14.5], [9.876, 7.841, 5.476], [8.093, 5.905, 5.313], [4.691, 7.125, 14.318], [2.8, 4.302, 5.242], [1.184, 4.244, 7.316], [8.782, 6.952, 10.9], [7.117, 2.252, 10.659], [1.613, 6.319, 8.841], [2.09, 1.836, 9.212], [7.642, 4.381, 15.468], [4.618, 3.944, 8.924], [5.561, 5.138, 9.548], [3.598, 0.368, 7.527], [8.024, 10.09, 8.271], [3.146, 4.475, 12.492], [9.853, 7.526, 9.946], [4.524, 2.376, 5.838], [1.084, 0.961, 5.606], [5.212, 10.276, 5.521], [9.383, 9.387, 5.718], [0.481, 0.765, 12.11], [6.419, 5.163, 12.978], [4.177, 0.876, 13.672], [1.238, 4.073, 5.704], [2.177, 0.593, 8.316], [4.113, 4.438, 7.495], [5.548, 5.899, 16.35], [6.049, 7.687, 5.507], [3.75, 5.853, 11.98], [2.629, 0.649, 5.125], [8.203, 9.684, 9.802], [7.613, 1.89, 12.134], [6.734, 9.429, 7.508], [9.28, 9.691, 7.323], [1.032, 0.646, 7.194], [7.794, 3.993, 8.754], [0.011, 4.407, 13.708], [4.358, 7.845, 9.586], [10.432, 10.447, 5.024], [4.257, 4.004, 5.937], [0.118, 0.888, 13.666], [5.08, 3.197, 14.962], [3.404, 8.878, 10.301], [2.338, 7.922, 11.116], [0.467, 5.274, 8.336], [5.22, 7.507, 15.776], [10.484, 1.982, 11.194], [0.768, 9.046, 16.102], [6.55, 6.152, 5.82], [5.408, 9.816, 22.164], [7.874, 8.397, 20.821], [2.859, 9.94, 22.277], [10.384, 9.882, 11.456], [3.907, 6.528, 18.497], [0.213, 1.155, 20.333], [2.412, 1.42, 17.947], [10.382, 9.967, 22.32], [9.71, 1.393, 21.967], [3.918, 2.877, 18.1], [0.101, 8.348, 20.23], [4.118, 8.374, 16.546], [9.477, 4.73, 21.834], [1.129, 6.772, 14.106], [1.144, 6.707, 18.529], [9.5, 7.275, 16.862], [6.118, 0.9, 16.352], [6.818, 10.385, 18.607], [2.97, 6.597, 22.204], [7.898, 4.545, 20.65], [5.545, 1.511, 18.168], [0.474, 3.056, 22.113], [8.343, 6.423, 22.295], [6.63, 10.001, 20.594], [8.527, 6.585, 14.68], [4.127, 3.153, 12.469], [5.357, 4.844, 20.226], [0.504, 4.856, 17.956], [5.438, 1.341, 20.358], [3.71, 8.563, 18.418], [4.113, 8.279, 21.715], [1.803, 3.052, 20.588], [10.323, 3.933, 11.514], [2.626, 8.306, 20.301], [1.515, 10.003, 20.67], [9.17, 5.707, 11.882], [4.165, 1.093, 21.968], [7.608, 10.066, 16.616], [0.158, 4.853, 20.189], [9.535, 8.072, 21.872], [0.283, 6.482, 22.176], [5.152, 8.528, 19.933], [2.704, 4.844, 20.36], [6.702, 8.146, 16.194], [5.691, 1.783, 22.976], [5.026, 4.929, 18.212], [8.608, 3.107, 12.558], [8.561, 3.002, 22.676], [6.839, 6.371, 20.777], [7.81, 6.032, 16.654], [7.949, 0.913, 21.246], [1.297, 3.056, 18.596], [4.233, 4.98, 21.869], [10.047, 7.835, 14.957], [8.927, 9.464, 14.989], [1.74, 9.833, 18.58], [2.122, 0.902, 12.027], [3.39, 3.057, 22.038], [9.302, 9.934, 17.738], [6.863, 6.09, 18.619], [1.46, 1.354, 16.317], [5.462, 6.809, 22.151], [2.643, 1.188, 20.446], [1.597, 6.507, 20.606], [8.189, 4.894, 13.6], [8.624, 1.358, 15.998], [5.922, 4.336, 22.655], [6.474, 3.312, 17.895], [10.338, 0.483, 15.533], [4.022, 0.155, 18.116], [0.158, 8.57, 17.959], [6.751, 2.85, 21.736], [1.107, 4.967, 16.096], [5.7, 5.998, 11.444], [2.589, 9.276, 13.583], [7.868, 4.146, 18.81], [6.989, 2.597, 15.791], [2.64, 2.452, 10.819], [5.129, 5.139, 14.467], [8.129, 0.365, 12.166], [3.243, 6.198, 9.985], [9.108, 4.805, 17.674], [6.468, 1.971, 13.263], [4.071, 9.944, 11.372], [1.049, 8.047, 9.61], [2.751, 4.728, 14.075], [2.931, 7.458, 13.121]]}, "structure_after_r2SCAN": {"cell_angstrom": [10.5, 10.5, 28.0], "elements": "Si Si O O Si O Si O Si Si O O O O O O Si O O Si O O Si O O O O O Si O O O O Si O O Si Si O O Si O Si Si O O Si Si O O O O O O Si O O O O O O O Si O O Si O Si Si O O Si O O O O O O Hf O Hf O O O Hf O O O O O O O Hf O O Hf O O O Hf O Hf Hf Hf Hf O Hf O Hf Hf O Hf O O O O O Hf O O Hf Hf O O Hf Hf O O O O O O O O O Hf Hf O O O Hf O Hf Hf O Li O Li Mg Mg Mg O Mg O O O Mg O Mg", "tags": "010100001110000111011110010011111110011000011100010101100011100111101110222111122111211111221222111121221221211221212112212121111211122211211112111111111111111", "positions_angstrom": [[4.026, 0.804, 5.994], [4.708, 2.379, 13.686], [7.85, 9.579, 5.148], [7.476, 6.537, 9.951], [6.425, 9.243, 5.905], [7.815, 1.216, 8.362], [9.622, 6.257, 5.823], [5.628, 2.714, 8.641], [8.636, 9.714, 11.352], [3.03, 10.518, 12.858], [1.586, 4.112, 11.797], [0.784, 2.546, 5.303], [5.471, 4.987, 5.354], [0.204, 5.222, 5.122], [9.85, 6.064, 7.442], [8.208, 8.255, 11.948], [7.172, 2.53, 9.04], [2.23, 9.65, 9.262], [6.724, 6.075, 7.415], [6.993, 5.462, 8.859], [10.322, 4.545, 9.648], [3.429, 4.049, 9.979], [0.917, 5.302, 14.604], [9.876, 7.841, 5.476], [8.093, 5.905, 5.313], [4.414, 7.287, 14.404], [2.8, 4.302, 5.242], [1.184, 4.244, 7.316], [8.674, 7.021, 10.927], [7.153, 2.34, 10.631], [1.595, 6.331, 8.852], [2.089, 1.809, 9.251], [7.397, 4.554, 15.551], [4.607, 3.947, 8.933], [5.557, 5.136, 9.565], [3.598, 0.368, 7.527], [8.024, 10.09, 8.271], [2.887, 4.565, 12.609], [9.854, 7.535, 10.08], [4.524, 2.376, 5.838], [1.084, 0.961, 5.606], [5.212, 10.276, 5.521], [9.383, 9.387, 5.718], [0.294, 0.884, 12.17], [6.247, 5.32, 13.005], [3.92, 0.982, 13.824], [1.238, 4.073, 5.704], [2.177, 0.593, 8.316], [4.113, 4.438, 7.495], [5.24, 6.047, 16.423], [6.049, 7.687, 5.507], [3.568, 5.91, 12.114], [2.629, 0.649, 5.125], [8.175, 9.689, 9.81], [7.444, 1.958, 12.147], [6.734, 9.429, 7.508], [9.28, 9.691, 7.323], [1.032, 0.646, 7.194], [7.795, 4.023, 8.733], [-0.212, 4.531, 13.755], [4.317, 7.849, 9.856], [10.432, 10.447, 5.024], [4.257, 4.004, 5.937], [-0.131, 1.044, 13.715], [4.951, 3.34, 14.944], [3.295, 8.917, 10.43], [2.169, 7.988, 11.184], [0.467, 5.274, 8.336], [4.931, 7.658, 15.868], [10.282, 2.074, 11.229], [0.388, 9.286, 16.212], [6.55, 6.152, 5.82], [4.969, 10.026, 22.275], [7.435, 8.607, 20.932], [2.419, 10.15, 22.388], [10.24, 9.972, 11.569], [3.528, 6.714, 18.56], [-0.226, 1.378, 20.449], [2.012, 1.621, 18.064], [9.942, 10.177, 22.431], [9.271, 1.603, 22.078], [3.535, 3.069, 18.184], [-0.333, 8.524, 20.345], [3.882, 8.561, 16.672], [9.038, 4.94, 21.945], [0.85, 6.915, 14.247], [0.772, 6.907, 18.638], [9.241, 7.396, 16.892], [5.778, 1.099, 16.463], [6.381, 10.57, 18.726], [2.53, 6.807, 22.316], [7.459, 4.755, 20.761], [5.147, 1.682, 18.257], [0.034, 3.266, 22.224], [7.904, 6.633, 22.406], [6.19, 10.211, 20.705], [8.273, 6.732, 14.722], [3.837, 3.233, 12.562], [4.921, 5.055, 20.335], [0.132, 5.056, 18.05], [4.998, 1.551, 20.469], [3.307, 8.734, 18.504], [3.674, 8.489, 21.826], [1.364, 3.262, 20.699], [10.125, 4.022, 11.526], [2.187, 8.516, 20.412], [1.075, 10.213, 20.782], [8.946, 5.744, 11.908], [3.726, 1.303, 22.079], [7.254, 10.241, 16.706], [-0.274, 5.063, 20.301], [9.096, 8.282, 21.983], [-0.156, 6.692, 22.287], [4.713, 8.724, 20.047], [2.264, 5.054, 20.471], [6.427, 8.269, 16.267], [5.251, 1.993, 23.086], [4.677, 5.127, 18.298], [8.397, 3.163, 12.699], [8.121, 3.212, 22.787], [6.4, 6.581, 20.888], [7.518, 6.211, 16.695], [7.51, 1.123, 21.357], [0.899, 3.261, 18.708], [3.793, 5.19, 21.98], [9.743, 8.02, 15.008], [8.586, 9.648, 15.099], [1.293, 10.057, 18.697], [1.927, 1.042, 12.119], [2.95, 3.267, 22.149], [8.801, 9.963, 17.953], [6.479, 6.275, 18.731], [1.068, 1.562, 16.436], [5.022, 7.019, 22.262], [2.204, 1.398, 20.557], [1.157, 6.717, 20.717], [7.991, 4.995, 13.658], [8.309, 1.518, 16.154], [5.482, 4.546, 22.766], [6.113, 3.49, 17.996], [10.011, 0.676, 15.564], [3.608, 0.339, 18.211], [-0.23, 8.742, 18.053], [6.311, 3.06, 21.847], [0.776, 5.083, 16.199], [5.55, 6.143, 11.432], [2.308, 9.394, 13.668], [7.464, 4.398, 18.928], [6.7, 2.82, 16.016], [2.508, 2.569, 10.839], [4.928, 5.311, 14.451], [7.946, 0.421, 12.186], [3.168, 6.188, 10.051], [8.74, 5.002, 17.804], [6.154, 1.989, 13.094], [3.872, 10.021, 11.519], [0.999, 8.064, 9.562], [2.458, 4.84, 14.177], [2.688, 7.584, 13.168]]}, "run_times": ["melt and quench of 2 cells with the learned potential PET-MAD, 64 runs (159 atoms): 2,486 to 4,878 s each on 4 vCPUs (AMD EPYC, Intel Xeon).", "r²SCAN relaxation, 127 runs (159 atoms): 87 to 1,360 s each on 16 vCPUs (AMD EPYC, Intel Xeon).", "HSE06 single point, 4 runs (159 atoms): 569 to 758 s each on 16 vCPUs (Intel Xeon)."]}